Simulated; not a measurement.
{"title": "Selective deposition: binding and first reactions of Hf(OiPr)₄ [tetraisopropoxohafnium] on wurtzite CoO(0001) with 5.7 bridging OH per nm² (a model of cobalt's native oxide)", "notation": "A star marks what is bound to the surface. OiPr is isopropoxo.", "series": [{"series": "Selective deposition: Hf(OiPr)₄ [tetraisopropoxohafnium] on each surface", "what_changes": "the surface"}, {"series": "Selective deposition: each precursor on wurtzite CoO(0001) with 5.7 bridging OH per nm² (a model of cobalt's native oxide)", "what_changes": "the precursor"}], "method": {"slab": "The slab was cut from the bulk crystal, with 3 bilayers, an OH across each pair of top Co, and H on half of its back's O, so that every Co is Co(II) with four bonds. The whole slab was relaxed, and its lowest bilayer then held. An anneal with a learned potential moved half of the OH to other pairs, which r²SCAN+rVV10 found lower. Its moments are opposed, in the lowest collinear order that a search found, and its lattice is kept hexagonal. For this record DFT relaxed all but the 40 held atoms of the slab's 120 (Co₄₈H₁₆O₅₆), in a periodic cell of 12.74 by 12.74 Å at 120° (1.40 nm²) that is 32.5 Å high.", "dft": "Plane-wave PAW DFT in our DFT code, with a cutoff of 540 eV (around which the plane waves fade out), the Γ point alone, Gaussian smearing of 0.01 eV and a dipole correction. Each gas is one molecule in a box, at the same cutoff. Structures were converged on r²SCAN+rVV10's own forces, to 0.03 eV/Å unless a doubt says otherwise, by our optimiser, in which a learned potential only chooses the next point. Each energy is then a single point with a search for lower electronic states, magnetic ones included. That search keeps the slab's magnetic order. The values in HSE06-D3(BJ), optB88-vdW and rev-vdW-DF2 are such single points on r²SCAN+rVV10's structures, and not those methods' own minima or saddles. ωB97M-V was run only where r²SCAN+rVV10 gives the slab a gap of over 1.2 eV in all the states concerned.", "search_for_poses": "Poses of the whole molecule were proposed by the learned potential PET-MAD-S 1.6.0, the learned potential PET-OMat-S 1.0.0 and another learned potential, from 320 starts and by brief heating. DFT relaxed 7 of the lowest. The bound state is the lowest that stayed whole, of those and of the reactions' own starts, and a lower one may exist.", "search_for_reactions": "The sorts of reaction were chosen by rule, from the molecule's groups and the face's sites. Each was searched with the potential PET-MAD (PET-MAD-S 1.6, learned from r²SCAN without spin), with D3(BJ) added, from many docked starts at a few sites of each kind and from the lowest poses, by climbing from half-made bonds and by driving them. A second search with a learned potential proposed further paths. DFT followed the likeliest paths of the likeliest sorts, going by their tops and by how firmly their products are held. A product is its own path's, and a lower one may lie at another site. A saddle has a negative curvature in DFT, and was followed down on both sides. No barrier was searched for between the gas, the bound state and a path's own start. A lower path, or another reaction altogether, may exist.", "warnings": "The optimiser's points go through the program's interface for dynamics, which can warn of a trajectory's energy whenever the search jumps to an unrelated structure. A real change of electronic state at a given structure shows against its single point, and is then listed as a doubt.", "states": "All of these are r²SCAN+rVV10's, unless a key names another method. An atom's number is its place in the cell, and a bonded neighbour is any atom within about 1.3 times the sum of the covalent radii, which at a saddle can be a mere contact. Energies count from the surface before the step, with any arriving gas far away. An imaginary wavenumber is from DFT's curvature along a direction that the optimiser's model gave, so its size is a lower limit. Atoms' moments are Hirshfeld's. A slab's gap and edges are those of the whole thin slab at its k-points, surface states and underside included, so they aren't the material's own. Where a molecule has no bound empty level, its LUMO is a state of its box. The dipole is the whole cell's, and is positive where its positive end is on top. Lists of vibrations hold the other atoms still, and so can give a smaller imaginary one. Positions are those of the molecule and the atoms that hold it, with the vacuum along +z."}, "known_errors": ["This method's transition states missed our check against measurements: r²SCAN+rVV10 put 18 of 19, mostly of small molecules on silicon and metals, lower against the gas than experiments do, and was off by 0.38 eV on average (76% of their mean size, or 3.7 decades in a rate at 250 °C), and rev-vdW-DF2 by 0.30 eV (59%). A second check judged r²SCAN+rVV10's mean errors by pass marks that we fixed beforehand. Its measurements are mostly of small molecules, and its desorptions mostly of weakly bound ones, near 200 K. The 55 free-energy barriers to desorption from metals were 22% off, mostly too high, which passes, but is no better than guessing one value for all (rev-vdW-DF2 was 30% off, mostly too low, and misses). Without Au and Ag r²SCAN+rVV10's error is 32%, which would miss. The 31 on bare oxides and graphite were 18% off, which passes (rev-vdW-DF2 was 29% off, and misses). The 20 prefactors of desorption were 1.5 decades off, mostly too high, which only just passes, but is no better than guessing one value for all. The 16 free-energy barriers to a first reaction on metals were 26% off, mostly too low, which misses (rev-vdW-DF2 was 26% off, mostly too low, and misses). The 14 free-energy barriers to a layer's decomposition on metals were 51% off, mostly too high, which misses, and is no better than guessing one value for all (rev-vdW-DF2 was 50% off, and misses). The worst was four times too high, in a perfect layer that left its fragments no free site, and 3 more layers gave no value. The 10 chances that a precursor reacts at a collision were 4.2 decades off, too high in 8, which misses, and is no better than guessing one value for all (rev-vdW-DF2 was 4.0 decades off, too high in 8, and misses). About half of those references are our estimates from the dose that saturates a face, whereas the calculation is for its best site. The 12 chances that H₂ or CH₄ reacts at a collision with a metal were 1.6 decades off, too high in 12, which passes (rev-vdW-DF2 was 1.0 decades off, too high in 10, and passes). The 43 full layers' densities were 27% off, which misses. On metals the outcome was right for 42 of 43 molecules that react on heating, and 18 of 27 that leave whole, which misses. Another 5 of its slowest cases hadn't ended. No rate was checked for a precursor of Mo, Ru or Hf, on a native oxide, or for any precursor on a layer.", "In r²SCAN+rVV10, 39 bound states moved by 0.02 eV on average (1% of the binding), and by 0.2 eV at most. The tops of 34 fastest reactions moved by 0.11 eV (11% of the barrier): four were lower by 0.1 to 0.5 eV, and three were higher, the worst by 0.8 and 1.2 eV. Once a slower reaction's top fell by 0.5 eV, which made it the fastest. Both searches share their potentials and their rules for sites, so they can miss the same path.", "Four cases with cobalt's spin, three of them on its oxide, were repeated in VASP as r²SCAN+rVV10 single points. Of their 14 energies, 12 agree within 0.03 eV (by 1% of their mean size, on average). The other two are 0.4 and 1.1 eV higher in VASP (32% and 24%), which kept another spin in the first, and probably another electronic state in the second. Two repeats on the metal didn't finish.", "Outside the rates, energies are electronic ones, extrapolated to no smearing, with no zero-point, thermal or entropy terms and no spin–orbit coupling. They hold for this slab and coverage, and the slab's size wasn't varied for this case.", "The face is one ideal slab, without steps, defects or impurities other than any that its description names, and it carries one such molecule in each cell.", "These are calculated steps on ideal slabs, and no forecast of whether or where a film grows, even where the methods agree. A rule that we built on such steps called 22 of 50 published cases of selective deposition rightly (44%), where always saying “no selectivity” gets 25.", "On the cobalt oxide, rev-vdW-DF2 and optB88-vdW nearly close the slab's gap (to 0.1 and 0.2 eV, against 0.9 in r²SCAN+rVV10 and 2.6 in HSE06-D3(BJ)), so their values there deserve less trust. For two layers' loss by heat they put the products 0.4 to 1.1 eV (18 to 36%) below r²SCAN+rVV10's, where HSE06-D3(BJ) put them 0.3 eV above."], "doubts": ["A real native oxide is disordered, has the metal beneath it, and is closer to Co(OH)₂ and rock-salt CoO, whose Co has six bonds. Wurtzite stands in for those because a rock-salt slab had several orbital states within about 0.1 eV, between which repeated runs differed. No Hubbard U is applied to Co.", "Some of these results are doubtful; see the notes after them."], "binding": {"value": {"quantity": "adsorption energy, which is negative where it binds. With its sign turned it's the barrier to desorption, if none lies in the way of adsorption", "eV": {"r²SCAN+rVV10": -3.03, "HSE06-D3(BJ)": -2.81, "optB88-vdW": -2.91, "rev-vdW-DF2": -2.41}, "agreement": "The slab's 4 methods with dispersion agree on the sign, and span 0.62 eV, or 20% of r²SCAN+rVV10's value."}, "relaxed_poses_above_the_lowest_in_r²SCAN+rVV10_eV": "0.00, 0.03, 0.09, 0.54, 1.04, 1.23, 1.24. These are the relaxations' own energies, before any search for a lower magnetic state.", "held_by": "2 bonds between its Hf and the face's O and 2 bonds between its O and the face's Co", "shortest_distances_Å": {"its Hf to the face's O": 2.2, "its O to the face's Co": 1.99}, "its_most_stretched_bond": "Hf–O, by 9%", "states": {"the surface alone": {"bonded_neighbours_Å": {"O113": "H114 0.96, Co93 1.99, Co89 1.99", "O119": "H120 0.96, Co96 1.99, Co92 1.99"}, "bader_charges_e": {"O113": -1.24, "O119": -1.24}, "moments_muB": {"cell": 0.0, "Co88": 2.56, "Co85": -2.56, "Co86": 2.56, "Co87": -2.56}, "gap_eV": {"r²SCAN+rVV10": 0.94, "HSE06-D3(BJ)": 2.61}, "band_edges_from_the_vacuum_eV": {"r²SCAN+rVV10": {"highest_filled": -4.19, "lowest_empty": -3.25}, "HSE06-D3(BJ)": {"highest_filled": -5.26, "lowest_empty": -2.65}}, "dipole_e_Å": -0.71}, "the free molecule": {"bonded_neighbours_Å": {"Hf121": "O136 1.92, O147 1.92, O158 1.92, O125 1.92"}, "bader_charges_e": {"Hf121": 2.64}, "homo_lumo_gap_eV": {"r²SCAN+rVV10": 5.94, "HSE06-D3(BJ)": 6.44}}, "the bound molecule": {"bonded_neighbours_Å": {"O113": "H114 0.97, Co89 1.93, Hf121 2.20", "O119": "H120 0.97, Co96 1.96, Hf121 2.35", "Hf121": "O147 1.97, O125 1.97, O158 2.07, O136 2.10, O113 2.20, O119 2.35"}, "bader_charges_e": {"O113": -1.28, "O119": -1.26, "Hf121": 2.7, "sum over the atoms from the gas": -0.01}, "moments_muB": {"cell": 0.0, "Co88": 2.56, "Co85": -2.56, "Co95": 2.55, "Co86": 2.55}, "gap_eV": {"r²SCAN+rVV10": 0.98, "HSE06-D3(BJ)": 2.66}, "dipole_e_Å": -0.77}}, "vibrations": {"method": "r²SCAN+rVV10, harmonic, with imaginary wavenumbers written as negative", "moving_atoms": "C12H30HfO6", "zero_point_energy_less_the_reactants_eV": 0.04, "wavenumbers_per_cm": [3752, 3682, 3109, 3105, 3104, 3101, 3100, 3099, 3095, 3094, 3093, 3092, 3092, 3091, 3086, 3084, 3072, 3068, 3017, 3016, 3015, 3014, 3012, 3007, 2997, 2997, 2949, 2937, 2896, 2891, 1503, 1500, 1488, 1486, 1482, 1482, 1479, 1476, 1475, 1475, 1469, 1468, 1467, 1461, 1458, 1454, 1399, 1393, 1391, 1389, 1384, 1376, 1374, 1373, 1370, 1368, 1365, 1361, 1351, 1339, 1336, 1323, 1187, 1185, 1183, 1180, 1162, 1161, 1148, 1148, 1145, 1144, 1130, 1126, 1026, 1006, 964, 947, 941, 935, 934, 932, 930, 917, 915, 913, 910, 877, 856, 853, 841, 829, 588, 570, 563, 554, 541, 512, 480, 462, 458, 451, 449, 430, 416, 411, 407, 402, 390, 376, 348, 309, 300, 278, 273, 271, 258, 250, 248, 242, 235, 232, 230, 225, 215, 207, 188, 177, 154, 139, 129, 122, 117, 112, 107, 93, 90, 82, 82, 67, 63, 57, 49, 40, 36, 33, 32]}, "positions_Å": "Co89 6.50 1.60 12.81; Co92 7.97 -1.06 12.95; Co93 9.60 1.95 12.96; Co96 11.01 -0.79 12.85; O113 7.10 1.78 14.63; H114 6.90 2.67 14.94; O119 10.31 -0.55 14.66; H120 11.01 -0.28 15.27; Hf121 8.62 0.66 15.76; C122 5.31 1.87 17.42; C123 6.69 2.51 17.55; C124 6.93 3.06 18.94; O125 7.70 1.57 17.25; H126 4.53 2.61 17.64; H127 5.22 1.05 18.13; H128 5.16 1.49 16.41; H129 6.74 3.35 16.83; H130 7.93 3.51 19.01; H131 6.88 2.25 19.68; H132 6.19 3.82 19.20; C133 8.21 -3.00 16.04; C134 7.08 -2.10 15.57; C135 6.15 -1.67 16.69; O136 7.57 -0.94 14.89; H137 8.79 -3.36 15.19; H138 7.80 -3.86 16.57; H139 8.88 -2.45 16.70; H140 6.49 -2.66 14.82; H141 5.35 -1.05 16.30; H142 6.70 -1.10 17.44; H143 5.71 -2.55 17.18; C144 8.88 -0.82 19.39; C145 9.89 0.01 18.61; C146 11.32 -0.39 18.94; O147 9.68 -0.13 17.22; H148 8.96 -1.87 19.11; H149 7.87 -0.47 19.18; H150 9.06 -0.73 20.46; H151 9.73 1.07 18.88; H152 11.48 -1.44 18.69; H153 12.03 0.21 18.36; H154 11.53 -0.25 20.00; C155 11.46 2.69 16.64; C156 10.57 3.21 15.52; C157 9.65 4.32 15.99; O158 9.81 2.14 14.95; H159 12.10 1.88 16.27; H160 10.86 2.32 17.47; H161 12.11 3.49 17.00; H162 11.23 3.59 14.73; H163 9.00 4.66 15.18; H164 10.23 5.17 16.35; H165 9.01 3.96 16.80"}, "reactions": [{"sort": "exchange of its OiPr with the face's O–H", "equation": "O–H* + Hf(OiPr)₄ → O–Hf(OiPr)₃* + iPrOH", "reacting_bonds": {"where_the_path's_search_began": "at an OH bonded to two Co, with that group's own hydrogen", "bonds_to_form": ["H108–O136", "Hf121–O107"], "bonds_to_break": ["O107–H108"], "bonds_free_to_break_or_stay": ["Hf121–O136"]}, "outcome": "One saddle was found on the path.", "values": [{"quantity": "barrier, from the bound molecule to the highest saddle", "eV": {"r²SCAN+rVV10": 0.5, "HSE06-D3(BJ)": 0.5, "optB88-vdW": 0.47, "rev-vdW-DF2": 0.44}, "agreement": "The slab's 4 methods with dispersion span 0.06 eV, or 12% of r²SCAN+rVV10's value."}, {"quantity": "energy of the highest saddle, from the reactants apart", "eV": {"r²SCAN+rVV10": -2.53, "HSE06-D3(BJ)": -2.31, "optB88-vdW": -2.44, "rev-vdW-DF2": -1.97}, "agreement": "The slab's 4 methods with dispersion agree on the sign, and span 0.56 eV, or 22% of r²SCAN+rVV10's value."}, {"quantity": "reaction energy with all the products on the surface, from the reactants apart", "eV": {"r²SCAN+rVV10": -2.66, "HSE06-D3(BJ)": -2.41, "optB88-vdW": -2.62, "rev-vdW-DF2": -2.13}, "agreement": "The slab's 4 methods with dispersion agree on the sign, and span 0.53 eV, or 20% of r²SCAN+rVV10's value."}, {"quantity": "reaction energy with the by-product in the gas, from the reactants apart", "eV": {"r²SCAN+rVV10": -2.07, "HSE06-D3(BJ)": -1.92, "optB88-vdW": -1.92, "rev-vdW-DF2": -1.6}, "agreement": "The slab's 4 methods with dispersion agree on the sign, and span 0.47 eV, or 23% of r²SCAN+rVV10's value."}, {"quantity": "desorption energy of the by-product, which includes the surface's relaxation afterwards, with no barrier searched for", "eV": {"r²SCAN+rVV10": 0.59, "HSE06-D3(BJ)": 0.49, "optB88-vdW": 0.69, "rev-vdW-DF2": 0.53}, "agreement": "The slab's 4 methods with dispersion agree on the sign, and span 0.20 eV, or 34% of r²SCAN+rVV10's value."}], "notes": ["HSE06-D3(BJ)'s values are less sure, since the program warned of the path's end and the surface after the step (dispersion reference change)."], "states": [{"state": "the path's start", "is": "a minimum", "energy_eV": -3.03, "lengths_Å": {"H108–O136": 2.01, "Hf121–O107": 2.39, "O107–H108": 0.97, "Hf121–O136": 1.98}, "bonded_neighbours_Å": {"O107": "H108 0.97, Co87 2.00, Hf121 2.39", "H108": "O107 0.97", "Hf121": "O147 1.95, O136 1.98, O125 2.07, O158 2.11, O105 2.14, O107 2.39", "O136": "C134 1.40, Hf121 1.98"}, "bader_charges_e": {"O107": -1.29, "H108": 0.58, "Hf121": 2.71, "O136": -1.25, "sum over the atoms from the gas": -0.01}, "moments_muB": {"cell": 0.0, "Co82": -2.56, "Co88": 2.55, "Co95": 2.55, "Co93": 2.55}, "gap_eV": {"r²SCAN+rVV10": 0.95, "HSE06-D3(BJ)": 2.65}, "dipole_e_Å": -0.61, "other_bonds_since_the_reactants": "Co82–O158, Co86–O125 and O105–Hf121 formed, and Co86–O105 parted"}, {"state": "the saddle", "is": "a saddle", "energy_eV": -2.53, "lengths_Å": {"H108–O136": 1.14, "O107–H108": 1.3}, "angles_deg": {"O107–H108–O136": 144, "Hf121–O136–H108": 77, "H108–O107–Hf121": 75, "O136–Hf121–O107": 64}, "imaginary_wavenumber_per_cm": 774, "bonded_neighbours_Å": {"O107": "Co87 1.95, Hf121 2.20", "H108": "O136 1.14, Hf121 2.23", "Hf121": "O147 1.95, O125 2.06, O158 2.08, O105 2.08, O107 2.20, O136 2.20, H108 2.23", "O136": "H108 1.14, C134 1.43, Hf121 2.20"}, "bader_charges_e": {"O107": -1.32, "H108": 0.62, "Hf121": 2.72, "O136": -1.25}, "moments_muB": {"cell": 0.0, "Co86": 2.56, "Co95": 2.55, "Co93": 2.55, "Co88": 2.55}, "gap_eV": {"r²SCAN+rVV10": 0.96, "HSE06-D3(BJ)": 2.65}, "dipole_e_Å": -0.42, "other_bonds_since_the_reactants": "Co82–O158, Co86–O125 and O105–Hf121 formed, and Co86–O105 parted"}, {"state": "the path's end", "is": "a minimum", "energy_eV": -2.66, "lengths_Å": {"H108–O136": 0.98, "Hf121–O107": 2.07, "O107–H108": 1.87, "Hf121–O136": 2.32}, "bonded_neighbours_Å": {"O107": "Co87 1.94, Co82 2.20, Co86 2.21, Hf121 2.07", "H108": "O136 0.98", "Hf121": "O147 1.98, O107 2.07, O125 2.07, O158 2.08, O105 2.08, O136 2.32", "O136": "H108 0.98, C134 1.45, Hf121 2.32"}, "bader_charges_e": {"O107": -1.3, "H108": 0.61, "Hf121": 2.71, "O136": -1.2}, "moments_muB": {"cell": 0.0, "Co86": 2.56, "Co95": 2.55, "Co93": 2.55, "Co88": 2.55}, "gap_eV": {"r²SCAN+rVV10": 0.96, "HSE06-D3(BJ)": 2.64}, "dipole_e_Å": -0.29, "other_bonds_since_the_reactants": "Co82–O158, Co86–O107, Co86–O125 and O105–Hf121 formed, and Co86–O105 parted"}, {"state": "the surface after the step", "is": "a minimum", "lengths_Å": {"Hf121–O107": 1.95}, "bonded_neighbours_Å": {"O107": "Co87 1.92, Hf121 1.95", "Hf121": "O147 1.92, O107 1.95, O125 2.09, O158 2.10, O105 2.10"}, "bader_charges_e": {"O107": -1.28, "Hf121": 2.65}, "moments_muB": {"cell": 0.0, "Co88": 2.55, "Co95": 2.55, "Co87": -2.55, "Co93": 2.55}, "gap_eV": {"r²SCAN+rVV10": 0.94, "HSE06-D3(BJ)": 2.64}, "band_edges_from_the_vacuum_eV": {"r²SCAN+rVV10": {"highest_filled": -3.73, "lowest_empty": -2.79}, "HSE06-D3(BJ)": {"highest_filled": -4.86, "lowest_empty": -2.22}}, "dipole_e_Å": -0.37, "other_bonds_since_the_reactants": "Co82–O158, Co86–O125 and O105–Hf121 formed, and Co86–O105 parted"}, {"state": "the leaving gas", "is": "a molecule of C₃H₈O", "lengths_Å": {"H108–O136": 0.96}, "bonded_neighbours_Å": {"H108": "O136 0.96", "O136": "H108 0.96, C134 1.43"}, "bader_charges_e": {"H108": 0.55, "O136": -1.11}, "homo_lumo_gap_eV": {"r²SCAN+rVV10": 6.31, "HSE06-D3(BJ)": 6.9}}], "vibrations_at_its_top": {"method": "r²SCAN+rVV10, harmonic, with imaginary wavenumbers written as negative", "moving_atoms": "C12H30HfO6", "zero_point_energy_less_the_reactants_eV": -0.06, "wavenumbers_per_cm": [3507, 3120, 3108, 3103, 3101, 3100, 3099, 3098, 3097, 3096, 3090, 3090, 3089, 3088, 3070, 3067, 3064, 3019, 3017, 3013, 3012, 3012, 3008, 2998, 2997, 2995, 2982, 2920, 2918, 1889, 1503, 1500, 1490, 1488, 1487, 1483, 1480, 1478, 1474, 1474, 1472, 1470, 1465, 1460, 1457, 1454, 1397, 1395, 1393, 1390, 1382, 1381, 1377, 1374, 1371, 1368, 1363, 1361, 1359, 1356, 1338, 1328, 1188, 1186, 1185, 1182, 1160, 1159, 1154, 1151, 1149, 1143, 1134, 1129, 1067, 1014, 996, 976, 967, 959, 939, 935, 934, 932, 923, 918, 916, 915, 864, 856, 847, 837, 715, 648, 580, 543, 530, 521, 506, 492, 457, 451, 445, 433, 412, 409, 400, 390, 370, 361, 355, 307, 301, 300, 293, 282, 266, 262, 242, 231, 227, 222, 217, 205, 194, 185, 141, 139, 133, 131, 122, 112, 109, 103, 94, 90, 74, 74, 65, 54, 50, 45, 42, 32, 28, -32, -774]}, "positions_Å": {"the saddle": "Co82 -1.63 4.73 13.08; Co86 1.69 4.64 13.04; Co87 0.06 7.14 12.78; O105 0.21 2.15 14.77; O107 0.02 5.77 14.17; H108 0.00 6.29 15.36; Hf121 0.12 4.07 15.56; C122 3.32 5.46 16.67; C123 3.38 4.44 15.55; C124 3.99 3.13 15.99; O125 2.09 4.24 14.99; H126 4.32 5.65 17.07; H127 2.68 5.08 17.48; H128 2.91 6.40 16.30; H129 4.02 4.87 14.76; H130 5.01 3.28 16.35; H131 4.04 2.42 15.16; H132 3.39 2.68 16.79; C133 0.21 8.39 17.00; C134 0.28 6.96 17.52; C135 -0.62 6.72 18.71; O136 -0.09 6.06 16.47; H137 0.56 9.09 17.75; H138 -0.83 8.66 16.76; H139 0.82 8.51 16.10; H140 1.31 6.75 17.81; H141 -0.59 5.67 18.99; H142 -1.65 7.00 18.48; H143 -0.29 7.32 19.56; C144 1.39 2.61 19.36; C145 0.71 2.25 18.05; C146 -0.48 1.33 18.26; O147 0.31 3.43 17.39; H148 0.69 3.13 20.01; H149 2.25 3.26 19.18; H150 1.75 1.72 19.88; H151 1.43 1.71 17.41; H152 -1.23 1.83 18.89; H153 -0.94 1.09 17.30; H154 -0.18 0.40 18.75; C155 -3.36 5.71 15.97; C156 -3.14 4.25 15.65; C157 -3.22 3.37 16.88; O158 -1.88 4.05 14.99; H159 -3.33 6.32 15.06; H160 -2.59 6.08 16.65; H161 -4.34 5.86 16.42; H162 -3.91 3.95 14.93; H163 -3.07 2.32 16.61; H164 -4.21 3.46 17.35; H165 -2.46 3.65 17.61", "the surface after the step": "Co82 -1.70 4.73 13.04; Co86 1.74 4.58 12.92; Co87 0.03 7.12 12.89; O105 0.22 2.23 14.77; O107 -0.18 5.88 14.34; Hf121 0.04 4.24 15.36; C122 2.73 6.22 16.18; C123 3.16 4.92 15.52; C124 3.80 3.95 16.49; O125 2.07 4.27 14.88; H126 3.60 6.74 16.59; H127 2.02 6.03 16.99; H128 2.26 6.89 15.45; H129 3.91 5.17 14.74; H130 4.69 4.40 16.96; H131 4.11 3.04 15.97; H132 3.09 3.68 17.28; C144 -0.70 5.50 19.28; C145 0.31 4.56 18.64; C146 0.28 3.17 19.26; O147 0.07 4.47 17.26; H148 -1.71 5.10 19.19; H149 -0.67 6.48 18.80; H150 -0.48 5.63 20.34; H151 1.31 4.99 18.78; H152 -0.71 2.73 19.14; H153 1.01 2.52 18.77; H154 0.52 3.22 20.33; C155 -3.12 5.68 16.13; C156 -3.14 4.24 15.66; C157 -3.26 3.25 16.80; O158 -1.98 3.92 14.88; H159 -3.06 6.37 15.28; H160 -2.25 5.87 16.77; H161 -4.03 5.91 16.69; H162 -4.01 4.13 15.00; H163 -3.25 2.23 16.43; H164 -4.18 3.41 17.36; H165 -2.41 3.37 17.49"}}, {"sort": "scission of its Hf–OiPr bond", "equation": "Hf(OiPr)₄ → Hf(OiPr)₃* + OiPr*", "reacting_bonds": {"where_the_path's_search_began": "with the molecule's Hf brought to an OH bonded to two Co, and its O to a Co atom bonded to four O", "bonds_to_form": ["Hf121–O105", "O147–Co85"], "bonds_to_break": ["Hf121–O147"]}, "outcome": "One saddle was found on the path.", "doubts": ["Some of these results are doubtful; see the notes after them."], "values": [{"quantity": "barrier, from the bound molecule to the highest saddle", "eV": {"HSE06-D3(BJ)": 1.08, "optB88-vdW": 0.88, "rev-vdW-DF2": 0.86}}, {"quantity": "energy of the highest saddle, from the reactants apart", "eV": {"HSE06-D3(BJ)": -1.73, "optB88-vdW": -2.04, "rev-vdW-DF2": -1.54}}, {"quantity": "reaction energy with all the products on the surface, from the reactants apart", "eV": {"r²SCAN+rVV10": -2.51, "HSE06-D3(BJ)": -2.28, "optB88-vdW": -2.57, "rev-vdW-DF2": -2.09}, "agreement": "The slab's 4 methods with dispersion agree on the sign, and span 0.48 eV, or 19% of r²SCAN+rVV10's value."}], "states": [{"state": "the saddle", "is": "a saddle", "lengths_Å": {"Hf121–O105": 2.23, "Hf121–O147": 4.33}, "angles_deg": {"O147–Hf121–O105": 78, "Hf121–O147–Co85": 90}, "imaginary_wavenumber_per_cm": 79, "bonded_neighbours_Å": {"O105": "H106 0.97, Co81 2.04, Hf121 2.23", "Hf121": "O136 1.94, O125 1.95, O158 1.97, O111 2.05, O105 2.23", "O147": "C145 1.40, Co85 1.86"}, "bader_charges_e": {"Co85": 1.28, "O105": -1.26, "Hf121": 2.67, "O147": -1.19, "sum over the atoms from the gas": 0.0}, "moments_muB": {"cell": 0.0, "Co96": -2.59, "Co94": -2.56, "Co93": 2.55, "Co95": 2.55}, "gap_eV": {"r²SCAN+rVV10": 0.85, "HSE06-D3(BJ)": 2.52}, "dipole_e_Å": -0.82, "other_bonds_since_the_reactants": "O111–Hf121 formed, and Co85–O111 and Co86–O105 parted"}, {"state": "the path's end", "is": "a minimum", "energy_eV": -2.51, "lengths_Å": {"Hf121–O105": 2.22, "O147–Co85": 2.02, "Hf121–O147": 5.68}, "bonded_neighbours_Å": {"Co85": "O69 1.95, O70 1.96, O65 1.96, O147 2.02", "O105": "H106 0.97, Co81 2.05, Hf121 2.22", "Hf121": "O136 1.94, O125 1.95, O158 1.97, O111 2.06, O105 2.22", "O147": "C145 1.42, Co85 2.02, Co90 2.10, Co89 2.18"}, "bader_charges_e": {"Co85": 1.27, "O105": -1.27, "Hf121": 2.67, "O147": -1.2, "sum over the atoms from the gas": 0.0}, "moments_muB": {"cell": 0.0, "Co96": -2.59, "Co89": -2.58, "Co90": 2.57, "Co93": 2.56}, "gap_eV": {"r²SCAN+rVV10": 0.78, "HSE06-D3(BJ)": 2.5}, "dipole_e_Å": -0.52, "other_bonds_since_the_reactants": "Co86–O107, Co89–O147, Co90–O147 and O111–Hf121 formed, and Co85–O111 and Co86–O105 parted"}], "notes_on_the_results": {"doubts": ["At the saddle none of the step's own bonds is clearly forming or breaking: each is either well beyond a bond's length or little changed by the unstable mode, in which O147 moves most. So it's either a very loose saddle or that of another motion on the way, such as a group's turning. Values that rest on it are this path's, and a better path may lie lower."]}}], "rates": {"about": "Rates are by transition-state theory, from each named method's energies on r²SCAN+rVV10's structures, with a value for each temperature. The spread is the range of the methods' logarithms. rev-vdW-DF2 and optB88-vdW are close kin, so their agreement shows little. Gases are ideal, with their translation, rigid rotation, symmetry number and spin. Calculated vibrations are r²SCAN+rVV10's harmonic ones, of the whole molecule and of the surface's light atoms that it engages. A small imaginary one counts as real, and any under 50 cm⁻¹ is raised to that. Estimated vibrations come from a rule of ours, which turns a gas's rigid motions into soft vibrations and is fitted to calculated ones, so their prefactors are only typical ones. On 919 calculated states, most of them outside that fit, it misses the free energy's thermal part by 12% on average (about 13-fold in a rate at 280 °C), and by far more with bulky ligands, so it's shifted to match a like calculated state where there is one. Every site is taken to cover 0.2 nm², to match the calculated one, to ignore its neighbours and to trap each molecule that strikes it while it's empty. Desorption follows from that by detailed balance. “At once” marks a constant over kT/h, about 10¹³ s⁻¹, where this theory fails and no spread is given. A reaction's rate is how fast an unreacted site is converted for good, if that were its only reaction. A product can fall back until its by-product leaves, or until a further step uses it up, which is assumed to take a second. Only the time that a site spends unreacted is counted, so a rate can exceed that step's. The rate includes the wait for a molecule, so it can't exceed the collisions, and methods that all reach that limit may still differ on the barrier. Tunnelling, other conformers and a weakly bound molecule's free gliding are left out, so the spread isn't the whole error. These are single steps on an ideal face, and not rates of growth.", "celsius": [150, 250, 350, 450], "gas_pressure_Pa": 10, "log10_collisions_with_a_site_per_second": [4.1, 4.1, 4.0, 4.0], "the_whole_molecule": {"vibrations": "calculated", "entropy_of_adsorption_J_per_mol_K_at_250_C_and_1_bar": -277, "desorption": {"log10_prefactor_per_second_at_250_C": 22.3, "log10_rate_constant_per_second": {"r²SCAN+rVV10": [-13.0, -6.2, -1.6, 1.6], "rev-vdW-DF2": [-5.5, -0.2, 3.4, 6.0], "optB88-vdW": [-11.6, -5.1, -0.7, 2.4], "HSE06-D3(BJ)": [-10.3, -4.1, 0.2, 3.2], "spread": [7.5, 6.0, 5.0, 4.4]}}, "log10_share_of_sites_taken_if_it_did_not_react": {"r²SCAN+rVV10": [0.0, 0.0, 0.0, 0.0], "rev-vdW-DF2": [0.0, 0.0, -0.1, -2.0], "optB88-vdW": [0.0, 0.0, 0.0, 0.0], "HSE06-D3(BJ)": [0.0, 0.0, 0.0, -0.1], "spread": [0.0, 0.0, 0.1, 2.0]}}, "reactions": [{"equation": "O–H* + Hf(OiPr)₄ → O–Hf(OiPr)₃* + iPrOH", "vibrations": "calculated", "over_its_transition_state_from_the_bound_molecule": {"log10_prefactor_per_second_at_250_C": 13.1, "log10_rate_constant_per_second": {"r²SCAN+rVV10": [8.3, 9.3, 9.9, 10.3], "rev-vdW-DF2": [9.0, 9.8, 10.4, 10.7], "optB88-vdW": [8.6, 9.5, 10.1, 10.5], "HSE06-D3(BJ)": [8.4, 9.3, 9.9, 10.4], "spread": [0.7, 0.5, 0.5, 0.4]}}, "log10_reverse_rate_constant_per_second": {"r²SCAN+rVV10": [12.5, 12.5, 12.6, 12.6], "rev-vdW-DF2": [12.1, 12.2, 12.3, 12.3], "optB88-vdW": [11.9, 12.1, 12.2, 12.3], "HSE06-D3(BJ)": [12.9, 12.8, 12.8, 12.8], "spread": [1.0, 0.7, 0.6, 0.5]}, "desorption_of_its_by_product": {"log10_prefactor_per_second_at_250_C": 17.1, "log10_rate_constant_per_second": {"r²SCAN+rVV10": [11.2, 12.3, 13.1, "at once"], "rev-vdW-DF2": [11.9, 12.9, "at once", "at once"], "optB88-vdW": [10.0, 11.4, 12.3, 12.9], "HSE06-D3(BJ)": [12.4, "at once", "at once", "at once"], "spread": [2.4, null, null, null]}}, "log10_chance_that_a_colliding_molecule_reacts_before_it_leaves": {"r²SCAN+rVV10": [0.0, 0.0, 0.0, 0.0], "rev-vdW-DF2": [0.0, 0.0, 0.0, 0.0], "optB88-vdW": [0.0, 0.0, 0.0, 0.0], "HSE06-D3(BJ)": [0.0, 0.0, 0.0, 0.0], "spread": [0.0, 0.0, 0.0, 0.0]}, "log10_rate_per_site_per_second_if_it_were_the_only_reaction": {"r²SCAN+rVV10": [4.1, 4.1], "rev-vdW-DF2": [4.1, 4.1], "optB88-vdW": [4.1, 4.1], "HSE06-D3(BJ)": [4.1, 4.1]}}, {"equation": "Hf(OiPr)₄ → Hf(OiPr)₃* + OiPr*", "note": "By r²SCAN+rVV10 at 150 °C its product mostly falls back, so its rate rests on the assumed further step, and would be higher if that is quicker.", "vibrations": "calculated and estimated", "over_its_transition_state_from_the_bound_molecule": {"log10_prefactor_per_second_at_250_C": 13.1, "log10_rate_constant_per_second": {"rev-vdW-DF2": [3.3, 5.2, 6.5, 7.4], "optB88-vdW": [3.2, 5.1, 6.4, 7.3], "HSE06-D3(BJ)": [0.8, 3.1, 4.7, 5.9]}}, "log10_rate_per_site_per_second_if_it_were_the_only_reaction": {"r²SCAN+rVV10": [-5.1, -4.1, -3.4, -3.0], "rev-vdW-DF2": [-2.7, -2.1, -1.9, -3.6], "optB88-vdW": [-3.0, -2.4, -2.0, -1.7], "HSE06-D3(BJ)": [-5.2, -4.2, -3.5, -3.1], "spread": [2.5, 2.1, 1.6, 1.9]}}]}, "notes_on_the_results": {"doubts": ["The face has rearranged under the bound molecule, in that 2 of its Co–O bonds parted. The binding includes that, and no barrier to it was searched for."]}, "run_times": ["placing of the adsorbate's starts, by geometry alone: 12 s on 4 vCPUs (Intel Xeon).", "relaxations with a learned potential, and not DFT, 2 runs (165 atoms): 3 to 75 s each on one shared H100.", "anneals by molecular dynamics, and relaxations with a learned potential, and not DFT, 3 runs (153 to 165 atoms): 38 to 48 s each on one shared H100.", "search for poses with the learned potential PET-MAD-S 1.6.0 and D3 (165 atoms): 2,463 s on 16 vCPUs (Intel Xeon).", "search for poses with the learned potential PET-OMat-S 1.0.0 and D3 (165 atoms): 1,509 s on 16 vCPUs (Intel Xeon).", "r²SCAN+rVV10 relaxation in our DFT code, with the learned potential PET-MAD choosing the steps (120 atoms): 470 s on 16 vCPUs (AMD EPYC).", "r²SCAN+rVV10 single point in our DFT code, with a search for lower electronic states, 16 runs (120 to 165 atoms): 275 to 1,478 s each on 16 vCPUs (AMD EPYC, Intel Xeon).", "r²SCAN+rVV10 relaxation of a molecule in our DFT code, with the learned potential PET-MAD choosing the steps (45 atoms): 133 s on 16 vCPUs (AMD EPYC).", "r²SCAN+rVV10 single point of a molecule in our DFT code, with a search for lower electronic states (45 atoms): 87 s on 16 vCPUs (AMD EPYC).", "r²SCAN+rVV10 relaxation in our DFT code, with the learned potential PET-MAD, given Zn for Co, choosing the steps, 7 runs (120 to 165 atoms): 39 to 116 s each on one H100.", "search for the step's paths with the learned potential PET-MAD and D3(BJ), 2 runs (165 atoms): 5,643 to 8,291 s each on 32 vCPUs (AMD EPYC).", "first guesses at the step's saddles with the learned potential PET-MAD and D3(BJ), 2 runs (165 atoms): 684 to 1,083 s each on 16 vCPUs (AMD EPYC).", "searches for saddles and their ends with a learned potential, and not DFT, 6 runs (165 atoms): 22 to 559 s each on one shared H100.", "turning groups about their bonds, with no energies, 2 runs: 3 s each on 4 vCPUs (Intel Xeon).", "checks of the proposed structures with the learned potential PET-MAD and D3(BJ), 2 runs (165 atoms): 538 to 1,896 s each on 8 vCPUs (Intel Xeon).", "r²SCAN+rVV10 search for saddles and their ends in our DFT code, with the learned potential PET-MAD, given Zn for Co, choosing the steps, 9 runs (165 atoms): 2,972 to 16,211 s each on 16 vCPUs (AMD EPYC, Intel Xeon).", "r²SCAN+rVV10 relaxation in our DFT code, with the learned potential PET-MAD, given Zn for Co, choosing the steps, 7 runs (120 to 165 atoms): 617 to 3,395 s each on 16 vCPUs (AMD EPYC, Intel Xeon).", "r²SCAN+rVV10 relaxation of a molecule in our DFT code, with the learned potential PET-MAD choosing the steps (12 atoms): 50 s on 8 vCPUs (Intel Xeon).", "r²SCAN+rVV10 single point of a molecule in our DFT code, with a search for lower electronic states (12 atoms): 50 s on 8 vCPUs (Intel Xeon).", "rev-vdW-DF2 single point of a molecule in our DFT code, with a search for lower electronic states (45 atoms): 51 s on 16 vCPUs (AMD EPYC).", "optB88-vdW single point of a molecule in our DFT code, with a search for lower electronic states (45 atoms): 54 s on 16 vCPUs (AMD EPYC).", "HSE06-D3(BJ) single point of a molecule in our DFT code, with a search for lower electronic states (45 atoms): 15 s on one H200.", "rev-vdW-DF2 single point of a molecule in our DFT code, with a search for lower electronic states (12 atoms): 37 s on 8 vCPUs (Intel Xeon).", "optB88-vdW single point of a molecule in our DFT code, with a search for lower electronic states (12 atoms): 43 s on 8 vCPUs (Intel Xeon).", "HSE06-D3(BJ) single point of a molecule in our DFT code, with a search for lower electronic states (12 atoms): 46 s on 8 vCPUs (Intel Xeon).", "rev-vdW-DF2 single point in our DFT code, with a search for lower electronic states, 2 runs (120 to 165 atoms): 201 to 331 s each on 16 vCPUs (AMD EPYC, Intel Xeon).", "optB88-vdW single point in our DFT code, with a search for lower electronic states, 2 runs (120 to 165 atoms): 193 to 323 s each on 16 vCPUs (AMD EPYC).", "HSE06-D3(BJ) single point in our DFT code, with a search for lower electronic states (120 atoms): 42 s on one H200.", "rev-vdW-DF2 single points on 4 structures in our DFT code, with a search for lower electronic states (165 atoms): 1,020 s on 16 vCPUs (Intel Xeon).", "optB88-vdW single points on 4 structures in our DFT code, with a search for lower electronic states (165 atoms): 2,065 s on 16 vCPUs (Intel Xeon).", "HSE06-D3(BJ) single points on 4 structures in our DFT code, with a search for lower electronic states (165 atoms): 5,276 s on 16 vCPUs (AMD EPYC).", "rev-vdW-DF2 single points on 3 structures in our DFT code, with a search for lower electronic states (165 atoms): 1,185 s on 16 vCPUs (AMD EPYC).", "optB88-vdW single points on 3 structures in our DFT code, with a search for lower electronic states (165 atoms): 3,096 s on 16 vCPUs (Intel Xeon).", "HSE06-D3(BJ) single points on 3 structures in our DFT code, with a search for lower electronic states (165 atoms): 13,456 s on 16 vCPUs (Intel Xeon).", "r²SCAN+rVV10 force constants by finite differences in our DFT code, 42 runs (45 to 165 atoms): 1,018 to 6,240 s each on 16 vCPUs (AMD EPYC, Intel Xeon).", "HSE06-D3(BJ) single point in our DFT code, with a search for lower electronic states (165 atoms): 3,937 s on 16 vCPUs (Intel Xeon).", "r²SCAN+rVV10 force constants by finite differences in our DFT code (12 atoms): 289 s on 8 vCPUs (AMD EPYC)."]}